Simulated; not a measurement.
{"property": "migration barrier of a dopant or an impurity", "host": "SrTiO3", "host_structure": "tetragonal", "guest": "Ag", "defect": "interstitial Ag", "charge": 2, "unpaired_electrons": 1, "choice_of_charge": "A rough first look in r²SCAN tried the charges +2, +1 and 0, and set aside 0, for which it had no lowest form that held its carriers. This one was taken as the lowest of the rest over part of the gap. It needn't be the stable one at a given Fermi level.", "definition": "The highest point of the lowest path that was found on which the guest can travel without end in at least one direction, counted from the defect's lowest form (a form is a relaxed local minimum), at a fixed charge and spin. As for diffusion in equilibrium, the path needn't pass through that form, though a guest that starts there has to get out of it first. The guest may take a host atom's site while that atom stays beside it (within 3.3 Å for the lowest form, unless the path has a lower one, and about 4.7 Å on the way, or 0.3 Å more in the larger cell). It leaves out the energy to form the defect, and any trapping at others.", "method": "Plane-wave PAW DFT in our DFT code, on the host's r²SCAN lattice, with the supercell fixed and all atoms free. Forms were relaxed from many starts and joined by climbing-image elastic bands, in r²SCAN at 420 eV, in 80 sites with one mean-value k-point. The search then went on from its low forms and hops in 270 sites with one mean-value k-point. In all it took 79 relaxations and 45 bands in r²SCAN. r²SCAN's barrier is from single points on the deciding structures, at 520 eV with 2×2×2 k-points. HSE06's adds to each of those the change from r²SCAN to HSE06 in the 80-site cell, where both relaxed the forms and the bands. HSE06 had no search of its own. The number of unpaired electrons was held, and a path on which it changes could be lower. A charged cell has a uniform background, and no correction, which would nearly cancel in a barrier. There is no zero-point, thermal, spin–orbit or added dispersion term.", "known_errors": "Against measured barriers of interstitials, r²SCAN missed 13 in covalent semiconductors, mostly silicon, by 0.11 eV on average (at worst 0.75 too low); 5 of H, Li and He in TiO₂, SnO₂ and In₂O₃ by 0.42 eV on average (at worst 1.15 too low); and 10 loosely measured ones, most in nitrides, by 0.43 eV on average (at worst 1.15 too low). HSE06 did about as well. None was of a halogen or in HfO₂, ZrO₂ or Al₂O₃, and a measured barrier can include trapping or be along a harder direction. The search can miss a lower form or path. A second one, with other random starts and twice the effort, moved 3 of 97 barriers by over 0.1 eV. VASP, on the same structures, came within 0.02 eV of 18 r²SCAN barriers of closed-shell defects in hosts with a gap, on average, and 0.11 at worst.", "migration_barrier_eV": {"r2SCAN": 2.0, "HSE06": 2.08}, "r2SCAN_barrier_is_for_travel": "in all three dimensions, to within about 0.05 eV", "directions": {"about": "These are r²SCAN's as relaxed, and those by extent count from form A. Directions and planes are in the conventional cell, and stand for their equivalents, which together may span more dimensions than one path does. All but the lowest had a lighter search, and so are upper bounds.", "r2SCAN_barriers_by_extent_of_travel_eV": {"within the (1 -1 0) plane": 1.99, "in all three dimensions": 2.0}}, "path": {"about": "Structures and energies here are r²SCAN's as relaxed, before the final single points, and energies count from form A. A letter stands for all of a form's copies by symmetry, and a hop may be taken either way. Up to five of the lowest forms are listed, with those on the path. Other atoms than those named may lie well off their sites.", "forms": {"A": {"r2SCAN_energy_eV": 0.0, "is": "Ag between the sites. Nearest to the guest are 4 O at 2.09 to 2.10 Å and 2 Sr at 2.59 to 2.60 Å."}, "B": {"r2SCAN_energy_eV": 0.02, "is": "Ag between the sites. Nearest to the guest are 4 O at 2.09 to 2.10 Å and 2 Sr at 2.58 to 2.59 Å."}, "C": {"r2SCAN_energy_eV": 0.07, "is": "Ag between the sites. Nearest to the guest are 4 O at 2.09 to 2.10 Å and 2 Sr at 2.59 Å."}, "D": {"r2SCAN_energy_eV": 0.09, "is": "Ag between the sites. Nearest to the guest are 4 O at 2.09 to 2.10 Å and 2 Sr at 2.59 Å."}}, "hops": [{"hop": 1, "between": ["C", "A"], "largest_moves": "Ag by 2.8 Å", "r2SCAN_energies_along_it_eV": [0.07, 0.15, 1.04, 1.54, 1.99, 1.37, 0.1, 0.01, 0.01], "is_the_highest": true, "its_moments_or_occupations_change_on_the_way": true}], "a_sequence_of_hops_that_repeats": [1, 1], "at_the_highest_saddle": "Nearest to the guest are 3 O at 2.00 to 2.14 Å, 2 O at 2.35 to 2.47 Å and 1 Sr at 2.36 Å."}, "r2SCAN_as_relaxed_by_sites_in_the_supercell_eV": {"80": 2.07, "270": 1.99, "80, for the larger cell's form and saddle": 2.17}, "structures": {"about": "The cells are the host's r²SCAN ones. The atoms are those within 4.5 Å of the guest, in Å from it, as r²SCAN relaxed them. The saddle needn't lie beside the lowest form.", "space_group": "I4/mcm (140)", "conventional_cell_ang": [[5.518, 0.0, 0.0], [0.0, 5.518, 0.0], [0.0, 0.0, 7.827]], "supercell_ang": [[-16.554, 0.0, 0.0], [0.0, 16.554, 0.0], [8.277, -8.277, -11.741]], "lowest_form": ["Ag 0.00 0.00 0.00", "O 1.47 -1.48 0.07", "O -1.48 1.47 -0.14", "O 1.47 1.50 0.02", "O -1.50 -1.47 -0.08", "Sr -0.02 0.00 -2.59", "Sr -0.06 0.02 2.60", "Ti 2.86 0.01 0.05", "Ti -0.03 -2.87 0.05", "Ti -0.03 2.88 0.06", "Ti -2.90 0.00 0.07", "O -2.63 0.04 1.95", "O 2.59 -0.02 -2.01", "O -0.12 2.69 1.94", "O 0.07 -2.67 -2.01", "O -0.12 -2.75 1.94", "O 2.83 0.05 1.94", "O 0.08 2.78 -2.01", "O -2.87 -0.03 -2.01", "Sr 2.72 -2.75 -1.94", "Sr 2.73 2.76 -1.95", "O 4.15 -1.35 -0.09", "O 1.34 -4.15 0.02", "Sr 2.72 -2.75 2.02", "Sr 2.72 2.76 2.02", "O 1.40 -1.40 3.90", "O 4.15 1.36 -0.14", "Sr -2.78 -2.76 -1.95", "Sr -2.78 2.76 -1.96", "O -1.37 -4.16 -0.13", "O -1.39 4.16 -0.06", "O 1.32 4.18 0.09", "O -4.17 1.38 0.04", "Sr -2.79 -2.75 2.00", "O -4.19 -1.34 0.09", "Sr -2.78 2.76 2.00", "O 1.39 1.41 3.95", "O -1.44 1.43 -3.93", "O -1.43 -1.38 -3.99", "O -1.41 -1.38 4.04"], "highest_saddle": ["Ag 0.00 0.00 0.00", "O 1.18 -0.98 1.29", "O -0.58 -1.84 -0.93", "O 0.59 1.88 0.84", "O -2.02 -0.59 1.07", "Sr -1.19 1.28 -1.59", "O 2.16 0.60 -1.03", "Ti -0.75 -2.27 1.08", "Ti 2.30 0.76 1.10", "Sr 2.10 -2.09 -1.01", "O -2.14 2.20 0.76", "Sr -0.71 0.77 3.01", "O 0.64 -0.56 -3.07", "Ti 1.99 0.76 -2.90", "Ti -3.44 0.72 0.95", "Ti -0.74 -1.95 -2.99", "O 0.68 2.18 -2.95", "Ti -0.76 3.53 0.95", "O -0.76 -2.21 2.91", "O -3.51 0.72 -1.09", "O 0.53 -3.61 0.88", "O -2.09 -0.56 -3.06", "O 2.21 0.96 2.92", "O -0.74 3.65 -1.12", "O 3.75 -0.41 1.02", "O -2.17 -3.34 0.80", "Sr -3.48 -1.97 -1.02", "O 3.35 2.28 0.82", "Sr 2.01 3.50 -1.03", "Sr 2.13 -2.13 3.08", "O -0.69 3.39 2.84", "O 0.72 -3.33 -2.91"]}, "warnings_in_any_run_including_those_set_aside": {"cutoff_below_recommended": "The cutoff of 420 eV is below the recommended 500 eV.", "lost_moment": "At image 4: An atom or the cell lost its initial magnetic moment.", "changed_spin": "The magnetic moment of an atom or the cell changed by 0.1 Bohr magnetons between two SCF runs.", "changed_orbitals": "An atom's p, d or f electrons moved to other orbitals or atoms between two SCF runs.", "neb_electronic_states": "The barrier may be based on energies from two different electronic states.", "neb_end_point": "The last end point is at least 0.032 eV higher than another geometry on the same side of the energy maximum, so the barrier from this end point is underestimated."}, "run_times": ["a first look at one charge, with several r²SCAN relaxations side by side, in our DFT code (81 atoms): 335 s on 16 vCPUs (AMD EPYC).", "a stretch of the search, which is many r²SCAN relaxations and elastic bands, in our DFT code, 2 runs (81 atoms): 3,924 to 7,161 s each on 16 vCPUs (AMD EPYC).", "r²SCAN single point, in our DFT code, 2 runs (81 atoms): 20 to 21 s each on 16 vCPUs (AMD EPYC).", "a stretch of the search, which is many r²SCAN relaxations and elastic bands, in our DFT code, 3 runs (271 atoms): 6,243 to 6,667 s each on 32 vCPUs (AMD EPYC).", "r²SCAN single point, at the higher cutoff and on the finer mesh, in our DFT code, 6 runs (271 atoms): 836 to 974 s each on 16 vCPUs (AMD EPYC).", "relaxations in r²SCAN and then in HSE06, in our DFT code, 3 runs (81 atoms): 189 to 235 s each on 16 vCPUs (AMD EPYC).", "elastic bands in r²SCAN and then in HSE06, with their ends' relaxations, in our DFT code, 3 runs (81 atoms): 1,307 to 1,702 s each on 16 vCPUs (AMD EPYC).", "HSE06 single point, in our DFT code (81 atoms): 120 s on 16 vCPUs (AMD EPYC)."]}